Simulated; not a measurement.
{"formula": "Y2Rh3Si5", "space_group": "C2/c", "property": "Bader charges", "method": {"name": "r²SCAN, with Bader's analysis of the density", "program": "our DFT code", "known_error": "In our tests on over 100 crystals, our DFT code's and VASP's mean charges of an element differed by 0.01 e in the median, and by about 0.3 e at most, in perchlorates, where our DFT code's match a calculation with all the electrons."}, "notes": ["Sites are numbered by element in the order of the structure's list, and are given only where an element's atoms differ by 0.05 e or more.", "A Bader charge is not an oxidation state: in a salt it's usually smaller, and in an alloy it also counts how the atoms share the space.", "Our own script averages the atoms' charges, and gives any maximum of the density on a bond between two like atoms of a non-metal or metalloid to those atoms.", "Electrons between the atoms, as in an electride, count as an atom's unless the density has a maximum there."], "values": {"mean_charges_e": {"Y": 1.73, "Rh": -1.35, "Si": 0.12}, "charges_of_unlike_sites_e": {"Rh1": -1.0, "Rh2": -1.52, "Si1": 0.48, "Si2": -0.06, "Si3": 0.2, "Si4": -0.02}, "mean_basin_volumes_Å3": {"Y": 14.5, "Rh": 19.9, "Si": 14.8}}, "structure": {"cell": {"a": 11.082, "b": 11.755, "c": 5.67, "beta": 118.24}, "sites": [["Y", "8f", 0.2327, 0.1337, 0.2382], ["Rh", "4e", 0, 0.5021, 0.25], ["Rh", "8f", 0.1013, 0.1394, 0.6259], ["Si", "4e", 0, 0.0113, 0.25], ["Si", "4e", 0, 0.2755, 0.25], ["Si", "4e", 0, 0.7115, 0.25], ["Si", "8f", 0.1609, 0.3953, 0.1604]], "relaxed_in": "r²SCAN", "starting_structure": "a calculated one from the Materials Project"}, "ground_state": {"method": "r²SCAN", "program": "our DFT code", "energy_above_hull_meV_per_atom": 0, "magnetic_order": "none"}, "run_times": {"this_property": ["Our DFT code, r²SCAN single point with Bader charges (20 atoms, 288 k-points): 17 s on 16 vCPUs (AMD EPYC)."]}}